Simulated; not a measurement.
{"formula": "Ag8Sb5As3S16", "space_group": "P1", "property": "band gap", "method": {"name": "HSE06, without phonons or spin–orbit coupling, but for the values that name the coupling", "program": "dft", "known_error": "In our tests on 80 compounds of Cu or Ag, HSE06 missed the measured gap by 0.35 eV on average, and was usually too narrow."}, "notes": ["HSE06's band edges were sought on its k-mesh, at points where the ground state's bands lie at or near their edges, and where its own levels pointed to a narrower gap. So a place that symmetry doesn't fix is usually taken from those bands, and is only rough.", "The change that spin–orbit coupling makes to the gap is from HSE06 made self-consistent with it.", "Coordinates of k are in the reciprocal axes of the conventional cell."], "structure": {"cell": {"a": 5.925, "b": 8.681, "c": 13.781, "alpha": 96.22, "beta": 90.15, "gamma": 89.97}, "sites": [["Ag", "1a", 0, 0, 0], ["Ag", "1a", -0.0027, 0.5038, 0.4989], ["Ag", "1a", 0.0172, 0.0853, 0.6337], ["Ag", "1a", 0.4781, 0.0478, 0.7826], ["Ag", "1a", 0.4936, 0.1515, 0.4161], ["Ag", "1a", 0.4974, 0.6488, 0.9172], ["Ag", "1a", 0.5156, 0.5546, 0.2809], ["Ag", "1a", 0.9772, 0.5914, 0.1328], ["Sb", "1a", 0.0293, 0.8597, 0.349], ["Sb", "1a", 0.4705, 0.2886, 0.067], ["Sb", "1a", 0.52, 0.4036, 0.6672], ["Sb", "1a", 0.533, 0.789, 0.5579], ["Sb", "1a", 0.9651, 0.353, 0.8495], ["As", "1a", 0.009, 0.2482, 0.2551], ["As", "1a", 0.4857, 0.8982, 0.1586], ["As", "1a", 0.9848, 0.7446, 0.7561], ["S", "1a", 0.0523, 0.1457, 0.4016], ["S", "1a", 0.0843, 0.4948, 0.3134], ["S", "1a", 0.1078, 0.3803, 0.6563], ["S", "1a", 0.118, 0.8229, 0.5335], ["S", "1a", 0.3683, 0.7568, 0.7598], ["S", "1a", 0.3762, 0.3156, 0.8785], ["S", "1a", 0.4082, 0.6517, 0.0997], ["S", "1a", 0.4409, 0.003, 0.0134], ["S", "1a", 0.5532, 0.5035, 0.505], ["S", "1a", 0.5856, 0.1355, 0.5982], ["S", "1a", 0.6163, 0.824, 0.3759], ["S", "1a", 0.6241, 0.2621, 0.259], ["S", "1a", 0.8693, 0.883, 0.1542], ["S", "1a", 0.8796, 0.3242, 0.0372], ["S", "1a", 0.9096, 0.9909, 0.8161], ["S", "1a", 0.9386, 0.6391, 0.9012]], "relaxed_in": "r²SCAN", "starting_structure": "a calculated one from the Materials Project"}, "values": {"band_gap_eV": 1.85, "gap_type": "indirect", "valence_top_at": "zone-boundary point k = (0.5, 0, 0)", "conduction_bottom_at": "near k = (0.41, −0.1, 0.3)", "least_direct_gap_eV": 1.89, "least_direct_gap_at": "near k = (0.45, −0.05, 0.04)", "band_gap_with_spin_orbit_eV": 1.82, "least_direct_gap_with_spin_orbit_eV": 1.87}, "ground_state": {"method": "r²SCAN", "program": "dft", "energy_above_hull_meV_per_atom": 11, "band_gap_eV": 1.29, "band_gap_with_spin_orbit_eV": 1.26, "magnetic_order": "none"}, "notes_on_the_results": {"notes": ["At their nearest, the two edges' k-points lie 0.18 Å⁻¹ apart."]}, "run_times": {"this_property": ["HSE06 single point with band energies (32 atoms, 18 k-points, bands at 7 k-points): 1.9 min on 32 vCPUs (AMD EPYC).", "HSE06 single point with band energies (32 atoms, 6 k-points, bands at 3 k-points): 57 s on 16 vCPUs (AMD EPYC).", "HSE06+SOC single point with band energies (32 atoms, 6 k-points, bands at 3 k-points): 6.8 min on 32 vCPUs (AMD EPYC).", "Together these used 4.9 vCPU-hours."]}}